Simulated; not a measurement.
{"formula": "Hf2Nb4Al3C3", "space_group": "C2/c", "property": "plasma frequency and Fermi velocity", "method": {"name": "r²SCAN", "program": "The DFT code and BoltzTraP2 26.3.1", "known_error": "In our tests on 28 metals, its plasma frequencies missed the measured ones by 13% in the median and were mostly too high, most of all in the magnets Fe and FeSn, at 1.7 and 2.6 times the measured."}, "notes": ["BoltzTraP2 interpolated the bands from 10474 irreducible k-points. The sums over the Fermi surface are at 300 K, without spin–orbit coupling. The plasma frequency is Drude's, unscreened. All electrons are taken to have one mean free path λ, which isn't calculated. Correlations that make electrons heavier are left out."], "values": {"plasma_frequency_eV": 3.03, "rms_fermi_velocity_1e5_m_per_s": 4.02, "resistivity_times_mean_free_path_1e-16_ohm_m2": 23.2, "lowest_plasma_frequency_eV": 2.0, "highest_plasma_frequency_eV": 3.51, "resistivity_times_mean_free_path_along_best_axis_1e-16_ohm_m2": 18.4, "resistivity_times_mean_free_path_along_worst_axis_1e-16_ohm_m2": 41.1}, "structure": {"cell": {"a": 9.454, "b": 5.458, "c": 14.42, "beta": 102.72}, "sites": [["Hf", "8f", 0.0494, 0.0825, 0.9031], ["Nb", "8f", 0.1119, 0.4134, 0.0853], ["Nb", "8f", 0.2228, 0.4179, 0.4147], ["Al", "4e", 0, 0.5383, 0.25], ["Al", "8f", 0.1895, 0.1056, 0.2509], ["C", "4c", 0.25, 0.25, 0], ["C", "8f", 0.0834, 0.2501, 0.5]], "relaxed_in": "r²SCAN", "starting_structure": "a calculated one from the Open Quantum Materials Database"}, "ground_state": {"method": "r²SCAN", "program": "dft", "energy_above_hull_meV_per_atom": 34, "magnetic_order": "none"}, "notes_on_the_results": {"notes": ["The plasma frequency is 3.51 eV at 2° from a, 3.34 along b and 2.00 at 2° from the normal to the ab plane, with a root mean square of 3.03. On their own k-mesh, these sums have 0.33 states per eV and atom at the Fermi level.", "The resistivity times λ is 18.4 × 10⁻¹⁶ Ω m² at 3° from a, 19.8 along b and 41.1 at 3° from the normal to the ab plane, with a harmonic mean of 23.2."]}, "run_times": {"this_property": ["r²SCAN single point with band energies, 24 runs (24 atoms, 147 k-points): from 16 s (bands at 64 k-points) to 2.7 min (bands at 1,048 k-points) on 16 vCPUs, summing to 36 min.", "BoltzTraP2, band interpolation and Boltzmann transport, 4 runs (24 atoms, 8 bands): from 4 s (64 irreducible k-points) to 9 s (1,214 irreducible k-points) on 4 vCPUs (AMD EPYC), summing to 21 s.", "BoltzTraP2, band interpolation and Boltzmann transport, 2 runs (24 atoms, 8 bands): 27 s (3,589 irreducible k-points) and 5.8 min (10,474 irreducible k-points) on 32 vCPUs (AMD EPYC).", "Together these used 13 vCPU-hours."]}}